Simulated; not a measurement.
{"series": "Scattering at the faces of W (bcc), with one adsorbed F in the cell", "what_changes": "the face", "about": "These values are gathered from the members' own records, and the series may have further members that aren't given here. A pair of members is compared in the methods that have both. The methods disagree on it if two put it in opposite orders, each by more than any stated margin, and it's otherwise too close to tell if one is within that margin. Signs are counted likewise. A percentage is null where the mean size is within the margin. Agreement between methods doesn't show that they're right.", "quantities": [{"quantity": "the defect's cross-section, in Å²", "methods_and_checks": ["Plane-wave PAW DFT in the DFT code gave the probabilities with which the face reflects each Bloch state at the Fermi level of a half-infinite crystal into each other one. Boltzmann's equation then gave what that costs a current along the face, with the crystal's own band velocities and one mean free path for all states. Nothing is fitted. Structures were relaxed in r²SCAN (with rVV10 under a sheet), in cells about 1 nm wide, but for steps and ordered layers. A learned potential first relaxed any defects and roughness, and annealed or melted any cover that was laid at random, which may have ordered. All methods share those structures. Faces and their endings were chosen by their geometry, and not by their energies. drift_lost is 0 for a face that keeps every electron's velocity along it, and 1 for a diffuse one, and it passes 1 where electrons are turned back. One minus it is the specularity that gives a thick film the same resistivity under Fuchs' boundary condition on this crystal's own Fermi surface. That isn't the one that the free-electron formula would fit, nor the share that keeps its wavevector. The added resistivity times the thickness is for one such face on a film that is much thicker than the mean free path, and doesn't depend on that path. Both are means over the current's directions in the face, unless one is named. A point defect's cross-section is the rise in drift_lost over the flat bare face's, times the area for each defect. The atoms are frozen. Left out are roughness on scales beyond the cell, any conduction by surface states or by a covering layer itself, collisions while an electron lingers at the face, and a thin film's own quantised bands. This method missed its lab check. The main method differed from 14 measured rises in resistivity of thin single-crystal films, of 6 elemental metals, by a factor of 1.8 on average (all too low), with a guessed roughness or cover and the other face diffuse. In the one magnet it was over fourfold too low. It differed from 12 measured effects of covering or roughening a face by a factor of 2.0 on average, and on differences between one metal's covers did hardly better than predicting none. Nearly all of those measurements are from one laboratory. No compound has a firm check. Earlier calculations of scattering at faces missed too. For adsorbates in eight small cells, a cutoff of 570 eV, a thicker slab and a denser self-consistent mesh each moved drift_lost by at most 1.5%, four times the summed k-points by at most 3% (but one bare face's by 7%), and a deeper and finer relaxation by at most 6%. Cells 1.5 times as wide moved it by at most 3% for four rough faces and by +13% for an oxidised one, and raised four lone adsorbates' cross-sections by 0 to 23%. A smearing of 0.2 eV can itself change a face's reflections. Quantum wave packets, in tight-binding models fitted to DFT, were run on wide unrelaxed films 4 to 10 nm thick, with a lifetime of 15 fs. Their rise over the bulk's resistivity was the following multiple of this model's for the same finite film: 1.07 to 1.4 for rough Cu(111) and Cu(100), 1.4 to 1.6 for rough Rh(111), 1.6 to 2.4 for rough Mo(100), 0.8 to 0.9 for flat Cu(111), 1.2 to 1.3 for flat Rh(111), and 1.6 to 1.9 for flat Mo(100). On flat Cu(100) they gave a rise of 2 to 4%, where this model gives under 0.5%."], "members": [{"member": "W(110)", "note": "It has one in each 114 Å².", "r²SCAN": 24.9, "PBEsol": 22.1, "LAK": 26.3, "PBEsol+SOC": 23.6}, {"member": "W(100)", "note": "It has one in each 161 Å². In this cell the flat bare face is reconstructed, with its outermost atoms 0.27 Å rms off the crystal's period. It may differ in another cell or when warm.", "r²SCAN": 21.4, "PBEsol": 18.0, "LAK": 22.5, "PBEsol+SOC": 18.5}], "agreement": {"margin": 1.5, "all methods": {"on_each_member's_sign": {"agree": 2, "disagree": 0}, "on_each_pair's_order": {"agree": 1, "disagree": 0}}, "PBEsol against r²SCAN": {"on_each_member's_sign": {"agree": 2, "disagree": 0}, "on_each_pair's_order": {"agree": 1, "disagree": 0}, "mean_difference": -3.1, "mean_absolute_difference_as_percent_of_the_mean_size": 13.4, "mean_absolute_difference_in_changes_between_members_as_percent_of_their_mean_size": 17.1}, "LAK against r²SCAN": {"on_each_member's_sign": {"agree": 2, "disagree": 0}, "on_each_pair's_order": {"agree": 1, "disagree": 0}, "mean_difference": 1.25, "mean_absolute_difference_as_percent_of_the_mean_size": 5.4, "mean_absolute_difference_in_changes_between_members_as_percent_of_their_mean_size": 8.6}, "PBEsol+SOC against r²SCAN": {"on_each_member's_sign": {"agree": 2, "disagree": 0}, "on_each_pair's_order": {"agree": 1, "disagree": 0}, "mean_difference": -2.1, "mean_absolute_difference_as_percent_of_the_mean_size": 9.1, "mean_absolute_difference_in_changes_between_members_as_percent_of_their_mean_size": 45.7}}}, {"quantity": "the rise in resistivity times thickness for one defect on each nm², in µΩ cm nm", "methods_and_checks": ["Plane-wave PAW DFT in the DFT code gave the probabilities with which the face reflects each Bloch state at the Fermi level of a half-infinite crystal into each other one. Boltzmann's equation then gave what that costs a current along the face, with the crystal's own band velocities and one mean free path for all states. Nothing is fitted. Structures were relaxed in r²SCAN (with rVV10 under a sheet), in cells about 1 nm wide, but for steps and ordered layers. A learned potential first relaxed any defects and roughness, and annealed or melted any cover that was laid at random, which may have ordered. All methods share those structures. Faces and their endings were chosen by their geometry, and not by their energies. drift_lost is 0 for a face that keeps every electron's velocity along it, and 1 for a diffuse one, and it passes 1 where electrons are turned back. One minus it is the specularity that gives a thick film the same resistivity under Fuchs' boundary condition on this crystal's own Fermi surface. That isn't the one that the free-electron formula would fit, nor the share that keeps its wavevector. The added resistivity times the thickness is for one such face on a film that is much thicker than the mean free path, and doesn't depend on that path. Both are means over the current's directions in the face, unless one is named. A point defect's cross-section is the rise in drift_lost over the flat bare face's, times the area for each defect. The atoms are frozen. Left out are roughness on scales beyond the cell, any conduction by surface states or by a covering layer itself, collisions while an electron lingers at the face, and a thin film's own quantised bands. This method missed its lab check. The main method differed from 14 measured rises in resistivity of thin single-crystal films, of 6 elemental metals, by a factor of 1.8 on average (all too low), with a guessed roughness or cover and the other face diffuse. In the one magnet it was over fourfold too low. It differed from 12 measured effects of covering or roughening a face by a factor of 2.0 on average, and on differences between one metal's covers did hardly better than predicting none. Nearly all of those measurements are from one laboratory. No compound has a firm check. Earlier calculations of scattering at faces missed too. For adsorbates in eight small cells, a cutoff of 570 eV, a thicker slab and a denser self-consistent mesh each moved drift_lost by at most 1.5%, four times the summed k-points by at most 3% (but one bare face's by 7%), and a deeper and finer relaxation by at most 6%. Cells 1.5 times as wide moved it by at most 3% for four rough faces and by +13% for an oxidised one, and raised four lone adsorbates' cross-sections by 0 to 23%. A smearing of 0.2 eV can itself change a face's reflections. Quantum wave packets, in tight-binding models fitted to DFT, were run on wide unrelaxed films 4 to 10 nm thick, with a lifetime of 15 fs. Their rise over the bulk's resistivity was the following multiple of this model's for the same finite film: 1.07 to 1.4 for rough Cu(111) and Cu(100), 1.4 to 1.6 for rough Rh(111), 1.6 to 2.4 for rough Mo(100), 0.8 to 0.9 for flat Cu(111), 1.2 to 1.3 for flat Rh(111), and 1.6 to 1.9 for flat Mo(100). On flat Cu(100) they gave a rise of 2 to 4%, where this model gives under 0.5%."], "members": [{"member": "W(110)", "note": "It has one in each 114 Å².", "r²SCAN": 3.62, "PBEsol": 2.97, "LAK": 4.29, "PBEsol+SOC": 3.72}, {"member": "W(100)", "note": "It has one in each 161 Å². In this cell the flat bare face is reconstructed, with its outermost atoms 0.27 Å rms off the crystal's period. It may differ in another cell or when warm.", "r²SCAN": 4.16, "PBEsol": 3.12, "LAK": 5.16, "PBEsol+SOC": 3.74}], "agreement": {"margin": 0.2, "all methods": {"on_each_member's_sign": {"agree": 2, "disagree": 0}, "on_each_pair's_order": {"agree": 0, "disagree": 0, "too_close_to_tell": 1}}, "PBEsol against r²SCAN": {"on_each_member's_sign": {"agree": 2, "disagree": 0}, "on_each_pair's_order": {"agree": 0, "disagree": 0, "too_close_to_tell": 1}, "mean_difference": -0.845, "mean_absolute_difference_as_percent_of_the_mean_size": 21.7, "mean_absolute_difference_in_changes_between_members_as_percent_of_their_mean_size": 72.2}, "LAK against r²SCAN": {"on_each_member's_sign": {"agree": 2, "disagree": 0}, "on_each_pair's_order": {"agree": 1, "disagree": 0}, "mean_difference": 0.835, "mean_absolute_difference_as_percent_of_the_mean_size": 21.5, "mean_absolute_difference_in_changes_between_members_as_percent_of_their_mean_size": 61.1}, "PBEsol+SOC against r²SCAN": {"on_each_member's_sign": {"agree": 2, "disagree": 0}, "on_each_pair's_order": {"agree": 0, "disagree": 0, "too_close_to_tell": 1}, "mean_difference": -0.16, "mean_absolute_difference_as_percent_of_the_mean_size": 6.7, "mean_absolute_difference_in_changes_between_members_as_percent_of_their_mean_size": 96.3}}}]}